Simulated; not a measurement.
{"formula": "RuRhGaGe", "space_group": "F-43m", "property": "plasma frequency and Fermi velocity", "method": {"name": "r²SCAN", "program": "The DFT code and BoltzTraP2 26.3.1", "known_error": "In our tests on 28 metals, its plasma frequencies missed the measured ones by 13% in the median and were mostly too high, most of all in the magnets Fe and FeSn, at 1.7 and 2.6 times the measured."}, "notes": ["BoltzTraP2 interpolated the bands from 2024 irreducible k-points. The sums over the Fermi surface are at 300 K, without spin–orbit coupling. The plasma frequency is Drude's, unscreened. All electrons are taken to have one mean free path λ, which isn't calculated. Correlations that make electrons heavier are left out."], "values": {"plasma_frequency_eV": 3.47, "rms_fermi_velocity_1e5_m_per_s": 4.79, "resistivity_times_mean_free_path_1e-16_ohm_m2": 26.8}, "structure": {"cell": {"a": 6.02}, "sites": [["Ru", "4a", 0, 0, 0], ["Rh", "4b", 0.5, 0.5, 0.5], ["Ga", "4c", 0.25, 0.25, 0.25], ["Ge", "4d", 0.75, 0.75, 0.75]], "relaxed_in": "r²SCAN", "starting_structure": "a calculated one from the Alexandria database"}, "ground_state": {"method": "r²SCAN", "program": "dft", "energy_above_hull_meV_per_atom": 82, "magnetic_order": "none"}, "notes_on_the_results": {"notes": ["On their own k-mesh, these sums have 0.27 states per eV and atom at the Fermi level."]}, "run_times": {"this_property": ["r²SCAN single point with band energies, 8 runs (4 atoms, 9×9×9 k-mesh): from 11 s (bands at 56 k-points) to 34 s (bands at 320 k-points) on 4 vCPUs (Intel Xeon), summing to 2.4 min.", "r²SCAN single point with band energies (4 atoms, 9×9×9 k-mesh, bands at 2,024 k-points): 19 s on 16 vCPUs (Intel Xeon).", "BoltzTraP2, band interpolation and Boltzmann transport, 5 runs (4 atoms, 4 bands): from 9 s (56 irreducible k-points) to 52 s (2,024 irreducible k-points) on 4 vCPUs (AMD EPYC), summing to 96 s.", "Together these used 21 vCPU-minutes."]}}